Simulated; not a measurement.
{"formula": "Cu2CoF8", "space_group": "P-1", "property": "orbital make-up of the electronic states", "method": {"name": "r²SCAN+U+rVV10 (U = 3 eV on Cu and 2.3 eV on Co), with Löwdin's projections of the states", "program": "our DFT code", "known_error": "In our tests on eleven compounds of Cr to Ni, VASP's U, which acts on other orbitals than our DFT code's, gave the d states 1 to 9 points more of the valence edge, in one made the lowest empty state another band's, and moved the d states' centre up by up to 0.4 eV and the anion's p down by up to 0.6 in the five where those were compared, while another choice of orbitals often changes a share by 10 to 60% of itself."}, "notes": ["Our DFT code projects the states on free atoms' orbitals, made orthogonal by Löwdin's method, and our own script averages over energy, so counts and shares are approximate.", "A shell's centre is the mean energy of the middle 80% of its filled states, over all its element's atoms, and its marks are the means around their 10% and 90% points. Its count includes its share of the bonds, so a formally empty shell has one too.", "What a shell has below the lowest energy that is counted, as in the 2s bands of N, O and F, is left out, so its count can be short.", "Energies are from the valence-band top, and states are counted down to −12 eV. A shell may have gaps between its marks, so its centre is a mean and needn't be a level. Weight in a distant band can pull a mark far out, and the centre too.", "The U lowers the filled states of the shell that it acts on and raises the empty ones, so these figures depend on its size.", "The shares of the highest filled and the lowest empty state are means over any states that are degenerate with them. Those within 0.3 eV can differ, since a flatter band nearby can outweigh that state.", "The rest of the states lies in shells that aren't named, such as most elements' outer s, or in no orbital, as between the atoms. Most metals' empty p shells aren't projected on, so their neighbours' counts and shares take in part of that weight.", "The remaining notes are on the crystal's structure and ground state.", "In our tests on five chlorides and bromides, the gap in r²SCAN with a U was up to 1.5 eV too narrow. We have tested no fluoride, whose gap may be several eV too narrow.", "r²SCAN+U+rVV10 can choose the wrong magnetic order, or give one to a crystal that really has none.", "Where Cu is beyond divalent, the gap and the moments can be false: r²SCAN with a U gave both to LaCuO₃, whose films are paramagnetic metals (Wang et al., arXiv:2504.07369, 2025).", "With a U, an order of the d orbitals can distort a crystal far more than it really does."], "caution": "The crystal's structure or ground state is in some doubt; see the notes after the results.", "values": {"filled_shells": {"Cu 3d": {"electrons_per_atom": 8.9, "centre_eV": -4.36, "lower_mark_eV": -6.5, "upper_mark_eV": -1.7}, "Co 3d": {"electrons_per_atom": 6.6, "centre_eV": -5.3, "lower_mark_eV": -7.6, "upper_mark_eV": -1.7}, "F 2p": {"electrons_per_atom": 5.6, "centre_eV": -3.25, "lower_mark_eV": -6.0, "upper_mark_eV": -1.5}}, "shares_within_0.3_eV_of_the_valence_band_top_percent": {"Cu 3d": 58, "F 2p": 36, "Co 3d": 3, "the rest": 3}, "shares_within_0.3_eV_of_the_conduction_band_bottom_percent": {"Cu 3d": 54, "F 2p": 44, "Co 3d": 1, "the rest": 2}, "shares_of_the_highest_filled_state_percent": {"Cu 3d": 54, "F 2p": 37, "Co 3d": 6, "the rest": 3}, "shares_of_the_lowest_empty_state_percent": {"Cu 3d": 56, "F 2p": 43, "the rest": 2}}, "structure": {"cell": {"a": 4.779, "b": 5.129, "c": 5.431, "alpha": 88.77, "beta": 76.53, "gamma": 84.52}, "sites": [["Cu", "2i", 0.4785, 0.2718, 0.3606], ["Co", "1a", 0, 0, 0], ["F", "2i", 0.2214, 0.1425, 0.1885], ["F", "2i", 0.2467, 0.6782, 0.9608], ["F", "2i", 0.2719, 0.605, 0.4573], ["F", "2i", 0.2866, 0.0774, 0.6806]], "relaxed_in": "r²SCAN+U+rVV10 (U = 3 eV on Cu and 2.3 eV on Co)", "starting_structure": "a calculated one from the Alexandria database"}, "ground_state": {"method": "r²SCAN+U+rVV10", "program": "our DFT code", "energy_above_hull_meV_per_atom": 84, "magnetic_order": "antiferromagnetic"}, "notes_on_the_results": {"notes": ["The remaining notes are on the crystal's structure and ground state.", "The crystal's relaxation began in space group C2/m with 11 atoms in the primitive cell, and didn't keep that symmetry.", "The electrons with a U may settle in several states, and this is the lowest that a search found in this cell."]}, "run_times": {"this_property": ["Our DFT code, r²SCAN+U+rVV10 single point with density of states (22 atoms, 150 k-points, 891-point k-mesh for the density of states, spin-polarised): 2.1 min on 16 vCPUs (AMD EPYC)."]}}